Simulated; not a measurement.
{"formula": "U2PuO6", "space_group": "Immm", "property": "orbital make-up of the electronic states", "method": {"name": "r²SCAN+U (U = 1 eV on uranium and 1 eV on Pu), with Löwdin's projections of the states", "program": "dft", "known_error": "We haven't tested it with a U on an f shell, and without a U another choice of orbitals often changes a share by 10 to 60% of itself, and typically moves a centre by 0.1 eV, or by 0.3 for an early metal's d and 0.7 for a metal's p."}, "notes": ["The DFT code projects the states on free atoms' orbitals, made orthogonal by Löwdin's method, and our own script averages over energy, so counts and shares are approximate.", "A shell's centre is the mean energy of the middle 80% of its filled states, over all its element's atoms, and its marks are the means around their 10% and 90% points. Its count includes its share of the bonds, so a formally empty shell has one too.", "What a shell has below the lowest energy that is counted, as in the 2s bands of N, O and F, is left out, so its count can be short.", "Energies are from the valence-band top, and states are counted down to −12 eV. A shell may have gaps between its marks, so its centre is a mean and needn't be a level. Weight in a distant band can pull a mark far out, and the centre too.", "The U lowers the filled states of the shell that it acts on and raises the empty ones, so these figures depend on its size.", "In reality the 5f states of U and Pu are much changed by spin–orbit coupling and by correlation, which are left out, so their figures are only a rough guide.", "The shares of the highest filled and the lowest empty state are means over any states that are degenerate with them. Those within 0.3 eV can differ, since a flatter band nearby can outweigh that state.", "The rest of the states lies in shells that aren't named, such as most elements' outer s, or in no orbital, as between the atoms. Most metals' empty p shells aren't projected on, so their neighbours' counts and shares take in part of that weight.", "The d shells of U and Pu are wide enough to take in part of the neighbours' states, so their weight in the filled states can be too high.", "The remaining notes are on the crystal's structure and ground state.", "The ground state's moments on uranium and plutonium are the spins alone, without the orbital moments that spin–orbit coupling brings. The real moments on uranium and plutonium, and their order, may be quite different, or they may vanish.", "In our tests on UO₂, CeO₂ and CeF₃, the gap in r²SCAN+U was about 1 to 3 eV too narrow (against the measured gaps in Chen and Kaltsoyannis, J. Phys. Chem. C 126, 11426, 2022; Lukens et al., Chemical Science, 2023; and Itoh et al., Journal of Luminescence, 2009).", "r²SCAN+U can choose the wrong magnetic order, or give one to a crystal that really has none."], "caution": "The crystal's structure or ground state is in some doubt; see the notes after the results.", "values": {"filled_shells": {"U 6d": {"electrons_per_atom": 1.4, "centre_eV": -5.12, "lower_mark_eV": -6.1, "upper_mark_eV": -3.5}, "U 5f": {"electrons_per_atom": 2.7, "centre_eV": -1.25, "lower_mark_eV": -4.3, "upper_mark_eV": -0.1}, "Pu 6d": {"electrons_per_atom": 1.3, "centre_eV": -5.03, "lower_mark_eV": -6.1, "upper_mark_eV": -3.5}, "Pu 5f": {"electrons_per_atom": 4.8, "centre_eV": -2.53, "lower_mark_eV": -4.3, "upper_mark_eV": -1.6}, "O 2p": {"electrons_per_atom": 4.7, "centre_eV": -4.16, "lower_mark_eV": -5.7, "upper_mark_eV": -2.7}}, "shares_within_0.3_eV_of_the_valence_band_top_percent": {"U 5f": 84, "O 2p": 9, "Pu 5f": 5, "U 6d": 1, "the rest": 1}, "shares_within_0.3_eV_of_the_conduction_band_bottom_percent": {"Pu 5f": 81, "U 5f": 9, "O 2p": 7, "U 6d": 1, "the rest": 1}, "shares_of_the_highest_filled_state_percent": {"U 5f": 79, "O 2p": 16, "Pu 5f": 3, "the rest": 2}, "shares_of_the_lowest_empty_state_percent": {"Pu 5f": 85, "U 5f": 7, "O 2p": 5, "U 6d": 1, "the rest": 2}}, "structure": {"cell": {"a": 3.799, "b": 5.47, "c": 11.708}, "sites": [["U", "4i", 0, 0, 0.3347], ["Pu", "2a", 0, 0, 0], ["O", "4h", 0, 0.253, 0.5], ["O", "8l", 0, 0.253, 0.1659]], "relaxed_in": "r²SCAN+U (U = 1 eV on uranium and 1 eV on Pu)", "starting_structure": "a calculated one from the Alexandria database"}, "ground_state": {"method": "r²SCAN+U", "program": "dft", "energy_above_hull_meV_per_atom": 6, "magnetic_order": "antiferromagnetic"}, "notes_on_the_results": {"notes": ["The remaining notes are on the crystal's structure and ground state.", "An order of the f orbitals strains the crystal by up to 0.3% and shifts atoms by up to 0.03 Å, which is averaged out in the structure that is given.", "The electrons with a U may settle in several states, and this is the lowest that a search found in this cell."]}, "run_times": {"this_property": ["r²SCAN+U single point with density of states (18 atoms, 8×8×8 k-mesh, 15×15×15 k-mesh for the density of states, spin-polarised): 7.0 min on 16 vCPUs (Intel Xeon)."]}}